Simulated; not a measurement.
{"series": "Films of Co(0001) between two crystals of Ru(0001)", "what_changes": "the film's thickness", "about": "These values are gathered from the members' own records, and the series may have further members that aren't given here. A pair of members is compared in the methods that have both. The methods disagree on it if two put it in opposite orders, each by more than any stated margin, and it's otherwise too close to tell if one is within that margin. Signs are counted likewise. A percentage is null where the mean size is within the margin. Agreement between methods doesn't show that they're right.", "quantities": [{"quantity": "the specific resistance at 300 K, in fΩ m²", "methods_and_checks": ["Landauer transmission at zero bias between perfect leads, by plane-wave DFT, with every method on one structure. The value is 1/G − (1/G₁ + 1/G₂)/2, where G₁ and G₂ are the ballistic conductances of the two leads alone. This method missed its lab check. On sharp joins of 27 pairs of elemental metals, the main method differed from the resistances measured in cold, mostly sputtered multilayers by a factor of 1.8 on average, with 16 too high, and several off by over threefold. A magnet counted by a quarter of the sum of its two spins' resistances. Without the 4 pairs that mix most in those samples the mean factor was 1.6. Where two pairs' measurements differ by over 75%, it ordered them rightly 83% of the time. Through a layer of h-BN it was many orders of magnitude under the one measurement, whose transferred sheet may not have been in clean contact. We found no usable measurement for a conducting liner, a residue or a compound's join."], "members": [{"member": "1 atomic plane of Co(0001)"}, {"member": "2 atomic planes of Co(0001)"}, {"member": "4 atomic planes of Co(0001)"}]}, {"quantity": "the work of adhesion (the least, where several interfaces were parted), in J/m²", "methods_and_checks": ["Plane-wave DFT, at 0 K, with the other methods as single points. Works of adhesion missed our lab check, on 12 similar pairs, nearly all with Cu. Clean cells at 0 K differed from the measurements, most of which were made hot, by 99% of their size on average (10 too high)."], "members": [{"member": "1 atomic plane of Co(0001)"}, {"member": "2 atomic planes of Co(0001)"}, {"member": "4 atomic planes of Co(0001)"}]}]}